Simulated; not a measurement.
{"formula": "Ca2In5Bi5", "space_group": "C2/m", "property": "optical response and colour of a metal", "method": {"name": "r²SCAN+rVV10", "program": "dft", "known_error": "In our tests on 21 metals, its reflectance near 633 nm missed the measured one by 4 percentage points in the median, but by 19 to 28 in copper, TiN and AuAl₂, and in an earlier test by 38 in VN."}, "notes": ["The spectrum is that of independent particles, without local fields or spin–orbit coupling. The free electrons' damping isn't calculated, but taken as 0.1 eV. The transitions between bands are smeared by 0.1 eV, and their lifetimes, which would smooth peaks and dips, are left out.", "A reflectance is a flat surface's at normal incidence, and the colour is that of its mirror reflection in daylight. They and ε are means over polarisations. The film is free-standing and has that mean ε, and the sunlight is AM1.5G. The sphere is far smaller than the wavelength, and a value for a range is a mean over photon energy.", "The lowest plasmon is taken as the first energy at which ε₁ rises through zero with an ε₂ under 2, or under 5 if that zero is sharp. The strongest peak of energy loss can lie far higher. Over 8 eV ε₁ often grazes zero, so the plasmon can be many eV wide, and another zero could have counted. Its energy hasn't been tested against measurement."], "caution": "The crystal's structure or ground state is in some doubt; see the notes after the results.", "structure": {"cell": {"a": 17.221, "b": 4.454, "c": 11.365, "beta": 123.84}, "sites": [["Ca", "4i", 0.1596, 0, 0.5242], ["In", "2a", 0, 0, 0], ["In", "4i", 0.0782, 0, 0.7507], ["In", "4i", 0.1977, 0, 0.2518], ["Bi", "2d", 0, 0.5, 0.5], ["Bi", "4i", 0.2843, 0, 0.9134], ["Bi", "4i", 0.4489, 0, 0.7519]], "relaxed_in": "r²SCAN+rVV10", "starting_structure": "a calculated one from the Alexandria database"}, "values": {"unscreened_plasma_energy_of_free_electrons_eV": 3.07, "least_unscreened_plasma_energy_over_polarisations_eV": 1.89, "polarisation_of_plasmon_and_onset": "in the direction in which the crystal conducts best", "lowest_plasmon_eV": 11.93, "interband_onset_eV": null, "reflectance_percent": {"450 nm": 66, "550 nm": 66, "633 nm": 64, "650 nm": 64}, "permittivity_at_633_nm": {"ε1": -6.9, "ε2": 27}, "interband_ε2": {"0.5 eV": 79, "0.75 eV": 66, "1 eV": 58, "1.25 eV": 43, "1.5 eV": 35, "2 eV": 26, "3 eV": 13, "5 eV": 4.8}, "plasmonic_quality_−ε1/ε2_at_633_nm": 0.26, "colour_CIELAB": {"L*": 85, "a*": -1, "b*": 0, "C*": 1}, "sunlight_absorbed_by_an_opaque_piece_percent": 33, "daylight_through_a_10_nm_film_percent": 17, "width_of_hyperbolic_range_eV": 0.0, "absorption_of_a_small_sphere_in_water_um2_per_um3": {"400 to 700 nm": 12, "700 to 1350 nm": 3.4}, "mean_interband_ε2_from_800_to_2500_nm": 55}, "ground_state": {"method": "r²SCAN+rVV10", "program": "dft", "energy_above_hull_meV_per_atom": 108, "magnetic_order": "none"}, "notes_on_the_results": {"notes": ["The free electrons' plasma energy is 3.07 eV (3.8 along b, 3.2 at 28° from c and 1.9 at 62° from a). The plasmon is given for light polarised in the direction in which the crystal conducts best. With the transitions between bands, the lowest plasmon lies at 11.93 eV, where that polarisation's ε₁ rises through zero and ε₂, with the free electrons' part, is 0.41.", "For light polarised in the direction in which the crystal conducts best, the ε₂ of the transitions between bands is already over 1 at 0.3 eV, the lowest energy that is looked at, so no onset is given. A clear window, in which it stays under 1 just above the plasmon, is looked for only where the plasmon lies under 5 eV.", "At 633 nm, by axis, ε is −16 + 28i at 25° from c, −13 + 27i along b and 7.8 + 26i at 59° from a. Depending on the polarisation, the reflectance runs from 54 to 70%, a contrast of 16 points.", "The absorption of a small sphere of it in water has no strong, clear peak between 0.5 and 5 eV, but rises to 102 μm² per μm³ by 5 eV. The sphere's plasmon needs ε₁ near −3.5 and a small ε₂.", "From 0.3 eV, the lowest energy that is looked at, to 2.39 eV, ε₁ is negative for one polarisation and positive for another. But to count as hyperbolic it has to be larger in size than ε₂ in both, and no such range is 0.05 eV wide. Within that stretch it comes nearest at 0.47 eV, where ε is −57 + 129i along b and 18 + 40i at 50° from c.", "The remaining notes are on the crystal's structure and ground state.", "The crystal's relaxation moved far from the starting structure."]}, "run_times": {"this_property": ["r²SCAN+rVV10 single point with independent-particle optics (12 atoms, 200 k-points, 100-point k-mesh for the optics, 189 bands, k·p interpolation between the k-points): 1.9 min on 16 vCPUs (Intel Xeon)."]}}